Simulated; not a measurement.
{"formula": "Rh3Pt4", "space_group": "Immm", "property": "relaxed structure and formation energy", "method": {"name": "r²SCAN", "program": "dft", "known_error": "On alloys and other crystals with few anions or none in our tests, it missed measured formation enthalpies by 0.05 eV per atom and volumes by 1.5% on average. Its competing phases and elements may have used any of our builds. Put on one zero, their energies agreed within 0.13 meV per atom in nine of ten, but about one magnetic run in fifty ended in another state."}, "notes": ["A learned potential took the relaxation's first steps, and DFT finished it. No distortion of lower symmetry was looked for, except any that an order of spins or orbitals brings, so the crystal may be unstable against one.", "The values with spin–orbit coupling rest on a further run, with no atom moved and the spins started along c. All the others leave it out.", "The hull is built from a list of measured and predicted phases of these elements, in the same method. Most of those were relaxed by a learned potential and then loosely by DFT, which in a few left the potential's cell as it was.", "In our tests the cohesive energies of 22 transition metals missed by 0.4 eV per atom on average, and a compound carries its elements' errors in proportion.", "The states at the Fermi level are averaged over about 0.1 eV.", "A label such as Rh1 counts that element's sites, in the structure's order.", "The formation energy is relative to fcc Rh and fcc Pt.", "Our list of phases has no other structure of this formula, so none was compared.", "The magnetic orders were compared without spin–orbit coupling, which is strong on Rh, and can change which is lowest."], "caution": "Some of these results are doubtful; see the notes after them.", "values": {"formation_energy_eV_per_atom": -0.02, "energy_above_hull_meV_per_atom": 9, "cohesive_energy_eV_per_atom": 5.6, "band_gap_eV": 0.0, "states_at_fermi_level_per_eV_per_atom": 1.54, "unenhanced_sommerfeld_coefficient_mJ_per_K2_per_mol_of_atoms": 3.62, "density_g_per_cm3": 17.61, "volume_Å3_per_atom": 14.67, "magnetic_order": "ferromagnetic", "kind_of_order_is_decided_in_this_method": false, "net_moment_μB_per_formula_unit": 3.08, "formation_energy_with_spin_orbit_eV_per_atom": -0.025, "band_gap_with_spin_orbit_eV": 0.0, "states_at_fermi_level_with_spin_orbit_per_eV_per_atom": 1.57, "dimensions_of_bonding": 3, "is_polar": false, "nearest_neighbours_Å": {"Pt–Pt": 2.73, "Rh–Rh": 2.73}, "neighbours": {"Rh1": "4 Rh (2 at 2.73 and 2 at 2.74 Å) and 8 Pt at 2.75 Å [cuboctahedron]", "Rh2": "3 Rh (1 at 2.73 and 2 at 2.74 Å) and 9 Pt (4 at 2.74, 4 at 2.75 and 1 at 2.79 Å) [cuboctahedron]", "Pt1": "7 Pt (1 at 2.73, 2 at 2.74 and 4 at 2.77 Å) and 5 Rh (4 at 2.75 and 1 at 2.79 Å) [cuboctahedron]", "Pt2": "4 Pt (2 at 2.73 and 2 at 2.74 Å) and 8 Rh (4 at 2.74 and 4 at 2.75 Å) [cuboctahedron]"}, "lowest_mixture_of_other_formulas": [{"formula": "RhPt", "space_group": "I4_1/amd", "share_of_atoms": 0.571, "formation_energy_eV_per_atom": -0.029, "structure_is_from": "Alexandria"}, {"formula": "RhPt2", "space_group": "Immm", "share_of_atoms": 0.429, "formation_energy_eV_per_atom": -0.028, "structure_is_from": "Alexandria"}], "energy_above_that_mixture_meV_per_atom": 9}, "structure": {"cell": {"a": 2.743, "b": 3.891, "c": 19.246}, "sites": [["Rh", "2a", 0, 0, 0], ["Rh", "4i", 0, 0, 0.1418], ["Pt", "4i", 0, 0, 0.2869], ["Pt", "4i", 0, 0, 0.429]], "relaxed_in": "r²SCAN", "before_relaxation": {"source": "a calculated one from the Alexandria database", "space_group": "Immm", "cell": {"a": 2.772, "b": 3.908, "c": 19.395}, "sites": [["Rh", "2a", 0, 0, 0], ["Rh", "4i", 0, 0, 0.1417], ["Pt", "4i", 0, 0, 0.2866], ["Pt", "4i", 0, 0, 0.4289]]}}, "notes_on_the_results": {"notes": ["The relaxed crystal is itself among the listed phases, one from Alexandria.", "The magnetic order is undecided, since the lowest states are too close to rank with confidence. DFT often gives a metal weak moments that the real one lacks, so this one's may not be real.", "Spin–orbit coupling takes its largest spin moment from 0.76 to 0.53 μB."]}, "run_times": {"relaxation_and_ground_state": ["The learned potential PET-MAD, first guess at the structure, which DFT may not use (7 atoms): 17 s on 4 vCPUs (AMD EPYC).", "r²SCAN single point, 15 runs (7 atoms): from 11 s (96 k-points, spin-polarised) to 45 s (405 k-points, spin-polarised, light settings) on 4 vCPUs (AMD EPYC), summing to 6.8 min.", "r²SCAN single point, 28 runs (spin-polarised): from 11 s (14 atoms, 196 k-points, light settings) to 38 s (14 atoms, 576 k-points) on 16 vCPUs, summing to 7.5 min.", "r²SCAN relaxation, 3 runs: from 8 s (7 atoms, 392 k-points, 5 steps) to 64 s (14 atoms, 576 k-points, spin-polarised, 6 steps) on 16 vCPUs (AMD EPYC), summing to 91 s.", "r²SCAN single point with band energies (7 atoms, 1,152 k-points, bands at 392 k-points, spin-polarised): 37 s on 16 vCPUs (AMD EPYC).", "r²SCAN single point with density of states (7 atoms, 288 k-points, 2,304-point k-mesh for the density of states, spin-polarised): 14 s on 16 vCPUs (AMD EPYC).", "r²SCAN+SOC single point with density of states (7 atoms, 288 k-points, 2,304-point k-mesh for the density of states): 53 s on 16 vCPUs (AMD EPYC).", "Together these used 3.3 vCPU-hours."]}}